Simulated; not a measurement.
{"formula": "CsRbAu2", "space_group": "Amm2", "property": "effective masses", "method": {"name": "r²SCAN without spin–orbit coupling or phonons, as the bare bands' conductivity masses, averaged over each edge's carriers at 300 K", "program": "The DFT code and BoltzTraP2 26.3.1", "known_error": "In our tests against HSE06 with spin–orbit coupling, r²SCAN's mean masses were 8% off for the electrons of 12 semiconductors and 13% off for the holes of nine, which were mostly too light."}, "notes": ["A carrier's mass is the harmonic mean over directions.", "The distance to the next band is the least at one k-point, among the states within 0.1 eV of the edge.", "Spin–orbit coupling on its heavy atoms can change the masses markedly.", "Coordinates of k are in the reciprocal axes of the conventional cell.", "The remaining notes are on the crystal's structure and ground state.", "In an intermetallic compound, boride, carbide or silicide of a transition metal, the gap in r²SCAN can be too wide as well as too narrow."], "structure": {"cell": {"a": 4.937, "b": 4.934, "c": 12.546}, "sites": [["Cs", "2a", 0, 0, 0], ["Rb", "2b", 0.5, 0, 0.2812], ["Au", "2a", 0, 0, 0.7072], ["Au", "2b", 0.5, 0, 0.5826]], "relaxed_in": "r²SCAN", "starting_structure": "a calculated one from the Alexandria database"}, "values": {"electron_mass_mₑ": 0.27, "electron_masses_by_direction_mₑ": {"along c": 0.21, "along a": 0.27, "along b": 0.4}, "electron_density_of_states_mass_mₑ": 0.61, "effective_density_of_conduction_states_at_300_K_per_cm3": 1.2e+19, "conduction_bottom_at": "near k = (0, 0.46, 0)", "distance_to_the_next_conduction_band_eV": 1.42, "hole_mass_mₑ": 0.39, "hole_masses_by_direction_mₑ": {"along c": 0.28, "along a": 0.47, "along b": 0.48}, "hole_density_of_states_mass_mₑ": 0.57, "effective_density_of_valence_states_at_300_K_per_cm3": 1.1e+19, "valence_top_at": "near k = (0, 0.46, 0)", "distance_to_the_next_valence_band_eV": 2.39}, "ground_state": {"method": "r²SCAN", "program": "dft", "energy_above_hull_meV_per_atom": 6, "magnetic_order": "none"}, "run_times": {"this_property": ["r²SCAN single point with band energies, 7 runs (4 atoms, 160 k-points): from 7 s (bands at 2 k-points) to 20 s (bands at 320 k-points) on 4 vCPUs (AMD EPYC), summing to 91 s.", "BoltzTraP2, band interpolation and Boltzmann transport (4 atoms, 2 bands, 658 irreducible k-points): 32 s on 4 vCPUs (AMD EPYC).", "Together these used 8.2 vCPU-minutes."]}}